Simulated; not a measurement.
{"material": "amorphous Hf₀.₉Ti₀.₁O₂ on monolayer WSe₂", "family": "amorphous insulators on monolayer channels", "design": {"channel": "WSe2", "host": "Hf", "guest": "Ti", "share": 0.1, "nitrogen": 0}, "what": "one periodic stack of amorphous Hf₀.₉Ti₀.₁O₂ and monolayer WSe₂, with two interfaces", "formula": "Hf36Ti4W12H8O84Se24", "method": "A stack is periodic, with one perfect trigonal prismatic sheet of 12 formula units between the two faces of a film of the insulator. The film was melted and quenched alone by the learned potential PET-MAD, with every mass set to 25 u, and four hydrogens on each face, which extra anions balance (two H₂O in an oxide). Restraints kept it within 21 Å, the anions apart, and each hydrogen on an anion near its face. That potential, with D3's dispersion, laid the sheet on the film and set the stack's height. Then r²SCAN+rVV10 relaxed its atoms for up to about eight steps at Γ, and r²SCAN at one other k-point lined up the sheet and the film's middle by the potentials at their atoms. The insulator's edges are medians over 6 cells of the glass alone, which PET-MAD quenched and r²SCAN relaxed. They are from PBE0 with 1/ε∞ of exact exchange, in one snapshot of PET-MAD's zero-point and 300 K vibrations. The sheet is cut from the 2H crystal, as r²SCAN+rVV10 relaxes that. Its edges are the free sheet's in HSE06, each moved as spin–orbit coupling moves r²SCAN's. The code is our DFT code, but for the crystal, the spin–orbit shifts and the glass's ε∞, which are VASP's.", "check_against_measurements": {"summary": "This method failed its check, against 20 barriers for holes by photoemission on MoS₂ and WS₂ of one or more layers. A change of insulator was 1.31 eV off (root mean square), where 0.5 was allowed and predicting no change gives 1.28. The values were 1.0 eV off, and the worst, one each of TiO₂ and ZnO, 2.5 eV. Three changes of channel on silica were 0.95 eV off, against 0.57. Six conduction edges by internal photoemission were from 0.4 eV too low to 1.4 eV too high. These figures are from before hydrogen was tethered to the anions in the melt. The channel's gap, which the barrier for electrons subtracts, is unchecked, as are the density, the permittivity and the bonds.", "properties": {}}, "caveats": ["The barriers rest on the dipoles of the film's faces, which the potential and the assumed amount of hydrogen set, and the standard errors leave that out. The potential feels no long-range field, and nothing keeps a film unpolarised. So a stack's barriers are for the film's middle, between faces whose own can differ by 2 eV. An insulator that is grown on a sheet may meet it quite differently, and its screening of the sheet's gap isn't included.", "A stack has a gap if r²SCAN gives it over 0.3 eV at its one k-point. The others are averaged in, and the mean is unsound if they are the majority.", "By our own rule, a cell is partly crystallised if its cations' strongest Bragg peak is over half a perfect crystal's. Glassy ones have 0.15 to 0.4 of it, and some lie between.", "The hybrid's gaps of these glasses can miss those of real films by about 2 eV either way. Silica's is 9.9 eV against a measured 8.9 (Afanas'ev and Stesmans, 2000).", "The quick quench leaves defects in some films, such as molecules of water, or silicon with under four anions."], "this_stack": {"electron_barrier_ev": 1.339, "hole_barrier_ev": 2.725, "r2scan_gap_at_one_k_point_ev": 2.127}, "mean_of_all_stacks": {"electron_barrier_ev": 1.17, "hole_barrier_ev": 2.893, "percent_with_a_gap": 100.0}, "partly_crystallised": false, "strongest_bragg_peak_of_the_cations": 0.235, "closest_pair_across_without_hydrogen": {"atoms": "Se–O", "angstrom": 3.17}, "hydrogens_on_no_anion": 0, "oxygens_with_two_or_more_hydrogens": 0, "quench_ps": 13.8, "structure_from_learned_potential": {"lattice_angstrom": [[11.424, 0.0, 0.0], [-5.712, 9.894, 0.0], [0.0, 0.0, 26.027]], "sites_fractional": [["W", 0.1444, 0.6466, 0.0549], ["Se", 0.8117, 0.313, 0.9905], ["Se", 0.8107, 0.3133, 0.1184], ["W", 0.311, 0.9794, 0.0547], ["Se", 0.9775, 0.6461, 0.9909], ["Se", 0.9768, 0.6463, 0.1185], ["W", 0.1423, 0.144, 0.0554], ["Se", 0.812, 0.8141, 0.9901], ["Se", 0.8108, 0.8134, 0.1185], ["W", 0.3117, 0.4814, 0.0552], ["Se", 0.9782, 0.1468, 0.9909], ["Se", 0.9767, 0.1462, 0.1189], ["W", 0.4777, 0.8132, 0.0546], ["Se", 0.145, 0.4802, 0.991], ["Se", 0.1443, 0.48, 0.1189], ["W", 0.4781, 0.3116, 0.0547], ["Se", 0.1444, 0.9795, 0.9907], ["Se", 0.1441, 0.9787, 0.1189], ["W", 0.6446, 0.6484, 0.054], ["Se", 0.3097, 0.3112, 0.9932], ["Se", 0.3113, 0.3129, 0.1186], ["W", 0.811, 0.9799, 0.0545], ["Se", 0.4768, 0.6463, 0.9903], ["Se", 0.479, 0.6477, 0.1186], ["W", 0.6444, 0.1466, 0.0545], ["Se", 0.3104, 0.8123, 0.991], ["Se", 0.3113, 0.8132, 0.1187], ["W", 0.8115, 0.4795, 0.0543], ["Se", 0.4777, 0.1457, 0.9904], ["Se", 0.4781, 0.1461, 0.1187], ["W", 0.9775, 0.8133, 0.0546], ["Se", 0.6441, 0.4792, 0.9906], ["Se", 0.6441, 0.4812, 0.1166], ["W", 0.9777, 0.3132, 0.0548], ["Se", 0.6443, 0.9801, 0.9907], ["Se", 0.6445, 0.9801, 0.1185], ["Hf", 0.4022, 0.2149, 0.57], ["O", 0.6835, 0.3374, 0.4332], ["O", 0.2757, 0.8285, 0.425], ["O", 0.6692, 0.5802, 0.5744], ["O", 0.9478, 0.0254, 0.521], ["O", 0.7987, 0.854, 0.41], ["O", 0.0442, 0.6931, 0.8734], ["Hf", 0.4957, 0.3195, 0.4469], ["Hf", 0.2599, 0.2537, 0.7484], ["O", 0.0478, 0.9368, 0.6283], ["Hf", 0.3581, 0.6628, 0.5428], ["Hf", 0.0001, 0.9555, 0.7932], ["Hf", 0.0566, 0.4597, 0.351], ["O", 0.4437, 0.5875, 0.4912], ["O", 0.4068, 0.124, 0.4401], ["O", 0.3773, 0.1956, 0.7034], ["O", 0.4607, 0.9694, 0.6779], ["O", 0.3706, 0.2994, 0.5038], ["O", 0.5702, 0.3143, 0.6255], ["Hf", 0.2827, 0.4305, 0.6443], ["Ti", 0.668, 0.8428, 0.3674], ["O", 0.803, 0.5569, 0.7732], ["O", 0.9434, 0.681, 0.4258], ["O", 0.9702, 0.5326, 0.7026], ["Hf", 0.9652, 0.2334, 0.8082], ["O", 0.6379, 0.9402, 0.8657], ["O", 0.5592, 0.7475, 0.6984], ["O", 0.3536, 0.8941, 0.8735], ["Hf", 0.6801, 0.3478, 0.8124], ["O", 0.2437, 0.4997, 0.3485], ["O", 0.6669, 0.2429, 0.3195], ["O", 0.1148, 0.4472, 0.6188], ["Hf", 0.9351, 0.2862, 0.5911], ["O", 0.6572, 0.506, 0.8556], ["O", 0.1352, 0.0363, 0.7292], ["O", 0.8233, 0.3422, 0.6365], ["O", 0.0893, 0.0549, 0.4425], ["O", 0.8628, 0.4405, 0.3685], ["Hf", 0.5573, 0.3681, 0.6981], ["Hf", 0.7833, 0.9662, 0.5685], ["O", 0.4667, 0.4825, 0.6834], ["O", 0.8888, 0.8529, 0.7235], ["O", 0.1155, 0.1731, 0.803], ["Hf", 0.0539, 0.4045, 0.4777], ["O", 0.4352, 0.3983, 0.3942], ["O", 0.556, 0.179, 0.8459], ["Ti", 0.6914, 0.8706, 0.8191], ["Hf", 0.7508, 0.4506, 0.591], ["Hf", 0.5032, 0.9946, 0.828], ["O", 0.0185, 0.7766, 0.7846], ["O", 0.2737, 0.6979, 0.7929], ["O", 0.207, 0.0759, 0.5442], ["O", 0.3169, 0.0149, 0.6165], ["Hf", 0.9222, 0.6808, 0.7166], ["O", 0.4761, 0.8493, 0.5238], ["O", 0.8579, 0.0232, 0.7965], ["O", 0.945, 0.2681, 0.3549], ["Ti", 0.6163, 0.6213, 0.5111], ["O", 0.7174, 0.453, 0.2315], ["O", 0.6734, 0.3082, 0.7327], ["O", 0.6894, 0.0129, 0.3594], ["O", 0.7276, 0.8015, 0.5161], ["O", 0.5493, 0.6827, 0.8084], ["O", 0.0326, 0.34, 0.8718], ["O", 0.3491, 0.9677, 0.7746], ["O", 0.62, 0.3441, 0.5322], ["O", 0.1913, 0.3674, 0.4486], ["O", 0.3478, 0.4146, 0.8811], ["Hf", 0.4423, 0.941, 0.5923], ["O", 0.1429, 0.7924, 0.6933], ["O", 0.0241, 0.3366, 0.7459], ["O", 0.8747, 0.4001, 0.5401], ["O", 0.8695, 0.2678, 0.4534], ["O", 0.693, 0.7857, 0.3055], ["O", 0.2759, 0.5871, 0.6904], ["O", 0.6134, 0.9414, 0.6126], ["O", 0.1483, 0.9686, 0.8436], ["O", 0.4456, 0.6057, 0.5991], ["Hf", 0.1203, 0.7186, 0.4665], ["O", 0.1661, 0.2603, 0.6866], ["O", 0.9817, 0.5119, 0.2831], ["Hf", 0.9271, 0.891, 0.4659], ["Hf", 0.6203, 0.9487, 0.6923], ["Hf", 0.364, 0.5184, 0.4062], ["O", 0.085, 0.5451, 0.4214], ["Hf", 0.8678, 0.6485, 0.8428], ["Hf", 0.7744, 0.445, 0.3001], ["Hf", 0.977, 0.0126, 0.6721], ["O", 0.7361, 0.5673, 0.6696], ["O", 0.3296, 0.4556, 0.7749], ["Hf", 0.619, 0.6575, 0.6435], ["Hf", 0.1252, 0.8732, 0.5739], ["O", 0.7277, 0.5521, 0.3455], ["Hf", 0.7587, 0.1966, 0.3861], ["O", 0.8343, 0.4507, 0.8657], ["O", 0.0117, 0.8004, 0.5094], ["O", 0.0194, 0.6709, 0.603], ["O", 0.8301, 0.8088, 0.8379], ["O", 0.8049, 0.2634, 0.7967], ["Hf", 0.132, 0.6264, 0.6522], ["Hf", 0.2958, 0.9874, 0.7026], ["O", 0.2602, 0.8669, 0.5227], ["Hf", 0.1519, 0.1845, 0.4994], ["Hf", 0.7041, 0.2311, 0.5021], ["Hf", 0.3878, 0.6492, 0.7536], ["Hf", 0.1964, 0.8035, 0.8271], ["O", 0.0684, 0.2941, 0.5354], ["Hf", 0.8539, 0.3162, 0.7162], ["O", 0.7733, 0.1356, 0.5489], ["O", 0.4912, 0.3553, 0.7791], ["Hf", 0.4209, 0.972, 0.4682], ["O", 0.3224, 0.3153, 0.6006], ["O", 0.5757, 0.9106, 0.7711], ["O", 0.5069, 0.7078, 0.3924], ["O", 0.9297, 0.1145, 0.6171], ["O", 0.5022, 0.0938, 0.5385], ["Hf", 0.4878, 0.4915, 0.8287], ["Ti", 0.789, 0.5335, 0.4084], ["O", 0.7919, 0.1183, 0.7005], ["O", 0.6207, 0.0794, 0.4482], ["O", 0.7775, 0.8527, 0.6321], ["O", 0.3008, 0.7454, 0.6048], ["O", 0.6642, 0.548, 0.4593], ["O", 0.1709, 0.5936, 0.5118], ["H", 0.0158, 0.5303, 0.2485], ["H", 0.6074, 0.1681, 0.2981], ["H", 0.6899, 0.465, 0.1979], ["H", 0.6985, 0.7041, 0.3058], ["H", 0.9126, 0.4393, 0.8686], ["H", 0.2093, 0.0491, 0.862], ["H", 0.1263, 0.3786, 0.8816], ["H", 0.3481, 0.3758, 0.9141]]}, "structure_after_r2scan": {"lattice_angstrom": [[11.424, 0.0, 0.0], [-5.712, 9.894, 0.0], [0.0, 0.0, 26.027]], "sites_fractional": [["W", 0.0851, 0.598, 0.051], ["Se", 0.7523, 0.2641, 0.9861], ["Se", 0.752, 0.2636, 0.1148], ["W", 0.2519, 0.9306, 0.0506], ["Se", 0.9179, 0.5967, 0.9867], ["Se", 0.9182, 0.5974, 0.1151], ["W", 0.0834, 0.0957, 0.051], ["Se", 0.7517, 0.7637, 0.9861], ["Se", 0.752, 0.7646, 0.1147], ["W", 0.2525, 0.4318, 0.0513], ["Se", 0.9184, 0.0974, 0.9861], ["Se", 0.9176, 0.0968, 0.1149], ["W", 0.4183, 0.7644, 0.051], ["Se", 0.0862, 0.432, 0.9872], ["Se", 0.085, 0.4308, 0.1152], ["W", 0.4187, 0.2628, 0.0512], ["Se", 0.085, 0.9301, 0.9863], ["Se", 0.0848, 0.9299, 0.1149], ["W", 0.5852, 0.5979, 0.0506], ["Se", 0.251, 0.2628, 0.9881], ["Se", 0.2512, 0.2631, 0.115], ["W", 0.7517, 0.9309, 0.0504], ["Se", 0.4185, 0.5985, 0.9868], ["Se", 0.4193, 0.5982, 0.1153], ["W", 0.5852, 0.0974, 0.0505], ["Se", 0.2514, 0.7635, 0.9866], ["Se", 0.2517, 0.7644, 0.1152], ["W", 0.7521, 0.4303, 0.0507], ["Se", 0.4184, 0.0973, 0.9863], ["Se", 0.4187, 0.0964, 0.115], ["W", 0.9184, 0.7637, 0.0507], ["Se", 0.5848, 0.4298, 0.9867], ["Se", 0.5852, 0.4309, 0.1144], ["W", 0.9186, 0.2639, 0.0506], ["Se", 0.5841, 0.9302, 0.9864], ["Se", 0.5857, 0.9312, 0.1148], ["Hf", 0.4116, 0.2252, 0.5755], ["O", 0.7008, 0.3527, 0.4334], ["O", 0.2982, 0.8433, 0.4248], ["O", 0.6794, 0.5945, 0.577], ["O", 0.9614, 0.0368, 0.5201], ["O", 0.8116, 0.8616, 0.4125], ["O", 0.0584, 0.7089, 0.8764], ["Hf", 0.5119, 0.3313, 0.4454], ["Hf", 0.2788, 0.2687, 0.7511], ["O", 0.0551, 0.9347, 0.6285], ["Hf", 0.3764, 0.6819, 0.5449], ["Hf", 0.0159, 0.9674, 0.7935], ["Hf", 0.0709, 0.4733, 0.3516], ["O", 0.4562, 0.5985, 0.4953], ["O", 0.4223, 0.1375, 0.4349], ["O", 0.3924, 0.2069, 0.7049], ["O", 0.4753, 0.9842, 0.678], ["O", 0.3954, 0.3039, 0.5059], ["O", 0.5837, 0.3296, 0.6257], ["Hf", 0.3033, 0.4502, 0.6469], ["Ti", 0.6791, 0.8532, 0.3717], ["O", 0.8193, 0.5696, 0.774], ["O", 0.9614, 0.6992, 0.4274], ["O", 0.9887, 0.5437, 0.705], ["Hf", 0.979, 0.2446, 0.8079], ["O", 0.6598, 0.9614, 0.8648], ["O", 0.5756, 0.7607, 0.7005], ["O", 0.3721, 0.9091, 0.8752], ["Hf", 0.696, 0.3617, 0.8123], ["O", 0.2579, 0.5121, 0.3513], ["O", 0.683, 0.2604, 0.3215], ["O", 0.1386, 0.4649, 0.6188], ["Hf", 0.9603, 0.2983, 0.5922], ["O", 0.6745, 0.5206, 0.8561], ["O", 0.1468, 0.0477, 0.7283], ["O", 0.8468, 0.3589, 0.6357], ["O", 0.1075, 0.059, 0.4441], ["O", 0.8814, 0.4608, 0.3698], ["Hf", 0.5725, 0.3796, 0.6974], ["Hf", 0.8003, 0.9796, 0.5693], ["O", 0.4874, 0.4989, 0.6841], ["O", 0.9006, 0.857, 0.7247], ["O", 0.1289, 0.1841, 0.8037], ["Hf", 0.0705, 0.4183, 0.4814], ["O", 0.4494, 0.4126, 0.3951], ["O", 0.5693, 0.1929, 0.8452], ["Ti", 0.7079, 0.8844, 0.8191], ["Hf", 0.7924, 0.4874, 0.5974], ["Hf", 0.5186, 0.0087, 0.8287], ["O", 0.0374, 0.7892, 0.7856], ["O", 0.2877, 0.71, 0.7956], ["O", 0.2158, 0.0847, 0.5481], ["O", 0.3331, 0.0326, 0.6178], ["Hf", 0.9387, 0.6917, 0.7179], ["O", 0.492, 0.8684, 0.5256], ["O", 0.8721, 0.0338, 0.7933], ["O", 0.9579, 0.2826, 0.3532], ["Ti", 0.6298, 0.632, 0.5133], ["O", 0.7238, 0.462, 0.2339], ["O", 0.6903, 0.3236, 0.7324], ["O", 0.7038, 0.0242, 0.3621], ["O", 0.7409, 0.8127, 0.5184], ["O", 0.5638, 0.6967, 0.8116], ["O", 0.0486, 0.3624, 0.8685], ["O", 0.3621, 0.9777, 0.7751], ["O", 0.6899, 0.3869, 0.5355], ["O", 0.2112, 0.3775, 0.4518], ["O", 0.3636, 0.4172, 0.8816], ["Hf", 0.4621, 0.9631, 0.5923], ["O", 0.1564, 0.805, 0.6905], ["O", 0.0369, 0.3439, 0.7452], ["O", 0.9278, 0.4114, 0.5368], ["O", 0.8908, 0.2803, 0.4519], ["O", 0.6971, 0.7884, 0.3104], ["O", 0.2928, 0.6095, 0.6922], ["O", 0.6266, 0.9519, 0.6131], ["O", 0.1662, 0.984, 0.8438], ["O", 0.4619, 0.6293, 0.6028], ["Hf", 0.142, 0.7346, 0.4658], ["O", 0.1939, 0.2869, 0.6901], ["O", 0.9969, 0.5257, 0.2833], ["Hf", 0.9428, 0.8987, 0.4674], ["Hf", 0.6327, 0.96, 0.6924], ["Hf", 0.3753, 0.5291, 0.4092], ["O", 0.1006, 0.5563, 0.4233], ["Hf", 0.8829, 0.6611, 0.844], ["Hf", 0.7915, 0.4614, 0.3009], ["Hf", 0.9855, 0.0127, 0.6721], ["O", 0.7554, 0.5801, 0.6702], ["O", 0.3487, 0.4723, 0.7753], ["Hf", 0.6347, 0.671, 0.6453], ["Hf", 0.1437, 0.8827, 0.5752], ["O", 0.7421, 0.5663, 0.3471], ["Hf", 0.7738, 0.2094, 0.3867], ["O", 0.8519, 0.463, 0.8647], ["O", 0.0272, 0.809, 0.5126], ["O", 0.0029, 0.6553, 0.6054], ["O", 0.8469, 0.8233, 0.8382], ["O", 0.8176, 0.2724, 0.796], ["Hf", 0.1472, 0.6364, 0.654], ["Hf", 0.3101, 0.9998, 0.7039], ["O", 0.2789, 0.8897, 0.5208], ["Hf", 0.1678, 0.1932, 0.4997], ["Hf", 0.7363, 0.2544, 0.504], ["Hf", 0.4058, 0.667, 0.7566], ["Hf", 0.2115, 0.8164, 0.8304], ["O", 0.0899, 0.3018, 0.5368], ["Hf", 0.8682, 0.3278, 0.7164], ["O", 0.7909, 0.1483, 0.5517], ["O", 0.508, 0.3703, 0.7799], ["Hf", 0.4396, 0.9933, 0.4678], ["O", 0.336, 0.3344, 0.6007], ["O", 0.5848, 0.9197, 0.7713], ["O", 0.5194, 0.722, 0.3989], ["O", 0.9515, 0.1235, 0.6175], ["O", 0.5201, 0.1208, 0.5392], ["Hf", 0.5035, 0.5036, 0.8303], ["Ti", 0.8058, 0.55, 0.4098], ["O", 0.8035, 0.1309, 0.6984], ["O", 0.6398, 0.0991, 0.4505], ["O", 0.7924, 0.8677, 0.6343], ["O", 0.3034, 0.7692, 0.6036], ["O", 0.6773, 0.5595, 0.4607], ["O", 0.1955, 0.6142, 0.5115], ["H", 0.0318, 0.5426, 0.2488], ["H", 0.6204, 0.1882, 0.2996], ["H", 0.687, 0.4626, 0.2008], ["H", 0.7027, 0.7067, 0.3128], ["H", 0.9294, 0.4498, 0.8682], ["H", 0.2248, 0.0638, 0.8632], ["H", 0.1418, 0.4089, 0.8795], ["H", 0.3419, 0.3639, 0.9123]]}, "definitions": "The barrier for holes is the channel's valence edge less the insulator's, and that for electrons is the insulator's conduction edge less the channel's. By our own rule, the glass's valence edge passes over one filled level for every 20 anions, which in oxides usually puts it 0.2 to 0.7 eV under the highest, and with nitrogen can put it further. Its conduction edge passes over up to as many empty levels that are spread over fewer than ten atoms.", "run_times": ["r²SCAN and HSE06 on the channel in our DFT code, 2 runs (3 to 12 atoms): 24 to 45 s each on 16 vCPUs (AMD EPYC, Intel Xeon).", "melt, quench and vibrations of the glass with PET-MAD, 6 runs (99 atoms): 1,401 to 1,451 s each on 4 vCPUs (AMD EPYC).", "r²SCAN relaxation of the glass in our DFT code, 6 runs (99 atoms): 182 to 562 s each on 16 vCPUs (AMD EPYC).", "levels of the glass in our DFT code, once with HSE06 and twice with dielectric-dependent PBE0, 6 runs (99 atoms): 435 to 839 s each on 16 vCPUs (AMD EPYC, Intel Xeon).", "melt and quench of the film with PET-MAD, 16 runs (132 atoms): 1,565 to 3,953 s each on 4 vCPUs (AMD EPYC).", "relaxation of the sheet on the film with PET-MAD and D3, 16 runs (168 atoms): 408 to 950 s each on 4 vCPUs (AMD EPYC).", "r²SCAN+rVV10 relaxation of the stack in our DFT code, 16 runs (168 atoms): 95 to 374 s each on 16 vCPUs (AMD EPYC, Intel Xeon)."]}